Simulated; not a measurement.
{"formula": "Sn3N4", "space_group": "Fd-3m", "property": "the gap and the moments in a hybrid functional", "method": {"name": "a hybrid functional, starting from the crystal as relaxed in r²SCAN", "program": "dft", "settings": {"hybrid": "B3LYP"}, "run_in": "B3LYP", "as_run": ["The DFT code calculated the crystal as relaxed in r²SCAN, with no atom moved, in B3LYP, which has 20% exact exchange at every range, with parameters fitted to molecules."], "in_general": "Bands and any moments are made self-consistent in the hybrid from the ground state's magnetic order, with atoms held and without spin–orbit coupling. The less a crystal screens, the more exact exchange it needs. In our tests against 125 nonmagnetic solids' measured gaps, HSE06 was mostly nearer where PBE0 gave under 5 eV, which averaged 0.5 too wide. PBE0 was nearer above. Beyond 6.5 eV both fell short. The DFT code gives the levels and the moments, and our own scripts find the band edges among them."}, "notes": ["The DFT code calculated the crystal as relaxed in r²SCAN, with no atom moved, in B3LYP, which has 20% exact exchange at every range, with parameters fitted to molecules."], "values": {"band_gap_by_B3LYP_in_eV": 1.93}, "structure": {"origin_choice": 2, "cell": {"a": 9.037}, "sites": [["Sn", "8a", 0.125, 0.125, 0.125], ["Sn", "16d", 0.5, 0.5, 0.5], ["N", "32e", 0.259, 0.259, 0.259]], "relaxed_in": "r²SCAN", "starting_structure": "a calculated one from the Materials Project"}, "notes_on_the_results": {"notes": ["Band gap (B3LYP): 1.93 eV, direct, at Γ. The valence bands are as high at a point near k = (0.62, 0.62, 0), to within 0.01 eV. r²SCAN's own gap is 0.92 eV, and direct. Here k is in the reciprocal axes of the conventional cell."]}, "run_times": {"this_calculation": ["B3LYP single point (14 atoms, 5×5×5 k-mesh): 26 s on 16 vCPUs (Intel Xeon).", "B3LYP single point with band energies (14 atoms, 5×5×5 k-mesh, bands at 4 k-points): 39 s on 16 vCPUs (Intel Xeon).", "Together these used 17 vCPU-minutes."]}}